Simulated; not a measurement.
{"reaction": "[La(C₂H₄NO₂)(H₂O)₈]²⁺ ⇌ [La(C₂H₄NO₂)(OH)(H₂O)₆]⁺ + H₂O + H⁺", "what": "Loss of a proton from La(III) with 1 × glycinate, at a net charge of +2", "ligand": {"name": "glycinate", "as_a_neutral_molecule": "C₂H₅NO₂", "SMILES_without_its_movable_protons,_and_with_its_donors_numbered": "[NH2:1]CC([O-:2])=[O:3]"}, "about": "An equilibrium in water at 25 °C and infinite dilution, of the sort that decides what wet etches, cleans and polishes dissolve and keep in solution. A complex here has one central atom, and is given in its lowest form found, with whatever number of bound waters that has. Ions and ligands are crossed to fill series, so many of these species would really precipitate, polymerise or react further, or form too slowly to be seen, and none of that is considered.", "series": ["Loss of a proton from M(III) with 1 × glycinate, at a net charge of +2", "Loss of a proton from La(III) with 1 × L, at a net charge of +2", "Loss of a proton from La(III) with n × glycinate, at a net charge of +3 − n", "Loss of a proton from La(III) with 1 × glycinate, at a net charge of q"], "method": {"solvent": "There are two models of the water, both inside a continuum. The fuller one gives each solute 12 explicit outer waters, beyond any that are bound to its centre. The other has no outer waters. The continuum has no hydrogen bonds, and hydrates small or highly charged ions too weakly, so without outer waters a reaction that neutralises charge is often too favourable by many powers of ten.", "structures": "The learned potential OrbMol-v2, with a cheap continuum and corrections from DFT, searched the number of bound waters, the donors, the protons' places, the shape and the conformation. The lowest forms were then relaxed in B3LYP-D4 by PySCF, in C-PCM water with SMD's radii, with def2-SVP on H to F, def2-TZVP on heavier atoms (less the main groups' f functions), and diffuse functions on N, chalcogens and halogens. They were ranked by their free energy in ωB97M-V, the main method, less 8 kJ/mol for each bound water, which is our estimate of its gain from outer waters. The lowest was given outer waters, as were any close second and any likely form with one or two more bound waters, which may last only among outer ones. The lowest of those was then taken, by that method and the potential's vibrations, or by DFT's own where those were in doubt. It's used in every method. The model with no outer waters uses the form from which that cluster was begun, which needn't be its own lowest. Except under its clusters, a species is described below as it is with no outer waters.", "outer_waters": "The learned potential searched about 250 arrangements of the outer waters on that form, and B3LYP-D4 relaxed the whole of the likeliest cluster in which the solute keeps its protons and ligands. Its vibrations are from one-sided differences of DFT's forces, less the potential's estimate of their anharmonic error. A solute X has the chemical potential of X(H₂O)₁₂, less that of (H₂O)₁₂ at a twelfth of the liquid's concentration. One minimum so stands for the liquid's many arrangements. Bound waters may come off as it relaxes, which leaves more than 12 outer ones, and those further ones are subtracted at water's own chemical potential. The solute's conformation isn't searched again among the waters, so it may keep an inner hydrogen bond that they would really open. A free ligand, or an ion with only water's ligands, usually has the mean of two or three independent searches. Any CCSD(T) value with outer waters is ωB97M-V's, plus what CCSD(T) changes in the reaction without them, in which each proton is for this counted as H₃O⁺ less H₂O. There is none if a species has another form among the waters.", "free_energies": "All methods share the terms for nuclear motion: a rigid rotor with B3LYP-D4's unscaled harmonic vibrations, from differences of its forces, with Grimme's free-rotor entropy for modes under about 100 cm⁻¹. Small imaginary wavenumbers, which waters' nearly free turns often give, count as real. The terms include the spin's multiplicity and the symmetry number, which for a complex and its clusters is that of its donors on the nearest ideal polyhedron, halved if it's chiral and its ligand isn't. A linear complex has the whole molecule's, if that is larger. Other forms, conformers and orbital degeneracy aren't counted. Solutes are at 1 mol/L, and water is the pure liquid.", "stand_ins": "So it searched again, with a closed-shell element standing in for the centre, for the forms and outer waters of [La(C₂H₄NO₂)(H₂O)₈]²⁺, and for the forms and outer waters of [La(C₂H₄NO₂)(OH)(H₂O)₇]⁺. DFT relaxed both results with the real element, and the second was taken if it was clearly lower or a new form.", "energies": "Final energies are single points by PySCF, in the def2-TZVPD basis with density fitting, in SMD's continuum of water at 25 °C, with SMD18's radii for Br and I and at least 2 Å for each metal. Elements past Kr have def2's scalar-relativistic core potentials, and there is no other relativity, no spin–orbit coupling and no counterpoise correction. The second continuum is C-PCM, with 1.2 times the van der Waals radii (1.32 Å for H, and at least 2.4 Å for metals) and no surface tensions. The values in a vacuum are on the same structures. There most ions with two or more negative charges don't bind their last electrons, which only the basis holds in.", "water": "With outer waters, a water molecule's chemical potential is the step from (H₂O)₁₂ to (H₂O)₁₃, by the means of about 16 searches of each. Without them, it's that of one molecule in the continuum, at 55.34 mol/L.", "protons": "With outer waters, the proton's chemical potential is calculated, as the step from (H₂O)₁₂ to H⁺(H₂O)₁₂. Without them it isn't calculated: its hydration free energy is −1112.5 kJ/mol, which Tissandier and colleagues derived from measurements (as given by Kelly, Cramer and Truhlar, J. Phys. Chem. B 111, 408).", "properties": "Charges, spins and Wiberg's bond orders are of ωB97M-V's orbitals in SMD, in intrinsic atomic orbitals that are built on the free atoms' Hartree–Fock orbitals. The frontier levels are that calculation's too, where the lowest empty one is often a diffuse state, and the dipole is about the centre of mass.", "tests": "Of 464 species that were searched again with twice the starts, 13 came out over 14 kJ/mol lower with outer waters, which is 2.5 powers of ten in a constant, and 13 as much higher. The largest fall was 25 kJ/mol. Of 925 searches of outer waters on ions that had several, 1 ended over 25 kJ/mol above their middle one, or the lower of two. Such a stray is left out, but wouldn't be noticed in a complex with a ligand, which nearly always has only one. In 189 reactions with no outer waters, ωB97M-V/def2-QZVPPD was 2.9 kJ/mol from the main method on average (4.2% of their free energies' mean size). In 189 reactions with no outer waters, ωB97M-V by Psi4 was 0.9 kJ/mol from the main method on average (1.3% of their free energies' mean size).", "runs": "The runs below include those on rival forms, whose warnings needn't apply to the forms that are used."}, "results": [{"model": "with 12 outer waters", "equation": "[La(C₂H₄NO₂)(H₂O)₈]²⁺ ⇌ [La(C₂H₄NO₂)(OH)(H₂O)₆]⁺ + H₂O + H⁺", "known_error": "Against 183 pKa values of complexes and oxoacids that were measured, or follow from measured constants, ωB97M-V's values with 12 outer waters were 1.6 powers of ten off on average (26% of their mean size), with a mean error of −0.3. The other methods' average misses were: PBE0-D3(BJ) 2.2, r²SCAN-D4 2.6, CCSD(T) 2.1 (on 81). Between like-charged cases that differ only in the ion or the ligand, the 1548 changes were off by 55% of their measured mean size, and 90% of the 1221 of a power of ten or more had the right sign. Within one oxidation state, the 563 changes were off by 80% of their measured mean size, and 85% of the 362 of a power of ten or more had the right sign. The check of ωB97M-V, whose marks were 2 powers of ten, 50% and 85%, was missed. For the 27 with this case's charges, the mean error was −0.4, with a standard deviation of 1.6. Too few have this ion or this ligand to give an error for those.", "scatter": "Independent searches of one solute's outer waters scatter by about 6 kJ/mol, which here is a standard deviation of about 1.4 in the value.", "pKa": {"ωB97M-V": 11.3, "PBE0-D3(BJ)": 7.2, "r²SCAN-D4": 7.9}, "agreement": "The 3 methods agree in sign, and span 4.1, or 36% of ωB97M-V's value. They share the structures and the model of the water, whose errors aren't in that spread."}, {"model": "with no outer waters", "equation": "[La(C₂H₄NO₂)(H₂O)₈]²⁺ ⇌ [La(C₂H₄NO₂)(OH)(H₂O)₇]⁺ + H⁺", "known_error": "Against 184 pKa values of complexes and oxoacids that were measured, or follow from measured constants, ωB97M-V's values with no outer waters were 3.7 powers of ten off on average (61% of their mean size), with a mean error of −1.6. The other methods' average misses were: PBE0-D3(BJ) 3.7, r²SCAN-D4 3.6, LC-ωPBE-D3(BJ) 3.8, CCSD(T) 4.3 (on 98). Between like-charged cases that differ only in the ion or the ligand, the 1583 changes were off by 91% of their measured mean size, and 87% of the 1256 of a power of ten or more had the right sign. Within one oxidation state, the 564 changes were off by 118% of their measured mean size, and 85% of the 363 of a power of ten or more had the right sign. The check of ωB97M-V, whose marks were 2 powers of ten, 50% and 85%, was missed. For the 27 with this case's charges, the mean error was −3.1, with a standard deviation of 2.6. Too few have this ion or this ligand to give an error for those.", "pKa": {"ωB97M-V": 11.6, "PBE0-D3(BJ)": 13.3, "r²SCAN-D4": 11.8, "LC-ωPBE-D3(BJ)": 14.1}, "agreement": "The 4 methods agree in sign, and span 2.5, or 22% of ωB97M-V's value. They share the structures and the model of the water, whose errors aren't in that spread.", "in_another_continuum": {"ωB97M-V in C-PCM": 8.4}}], "free_energy's_parts_kJ_per_mol": {"ωB97M-V energy in a vacuum": 726.8, "ωB97M-V SMD solvation": 499.7, "the protons' cited hydration": -1112.5, "B3LYP-D4 nuclear motion, with spin and symmetry": -47.5, "total with no outer waters": 66.4, "ωB97M-V change to the model with outer waters": -1.9, "total with 12 outer waters": 64.6}, "species": [{"species": "[La(C₂H₄NO₂)(H₂O)₈]²⁺", "spin": "singlet", "coordination_number": 9, "shape": "tricapped trigonal prismatic", "bonds_to_the_centre": [{"donor": "carboxyl O of C₂H₄NO₂", "B3LYP-D4_lengths_Å": [2.643], "ωB97M-V_bond_orders": [0.26]}, {"donor": "H₂O", "B3LYP-D4_lengths_Å": [2.599, 2.641, 2.65, 2.653, 2.655, 2.665, 2.676, 2.709], "ωB97M-V_bond_orders": [0.29, 0.26, 0.25, 0.25, 0.25, 0.24, 0.23, 0.22]}], "ωB97M-V_charges_e": {"La": 1.71, "C₂H₄NO₂": -0.58, "H₂O, on average": 0.11}, "most_positive_proton": {"on": "O", "ωB97M-V_charge_e": 0.426, "B3LYP-D4_bond_length_Å": 0.97}, "ωB97M-V_levels_eV": {"highest filled": -9.86, "lowest empty": 0.309}, "ωB97M-V_dipole_D": 10.57, "ωB97M-V_SMD_solvation_energy_kJ_per_mol": -909.1, "B3LYP-D4_zero_point_energy_kJ_per_mol": 680.8, "symmetry_number": 2, "searched": {"relaxations by the learned potential": 704, "constitutions ranked by DFT": 128, "forms that DFT began to relax": 23}, "other_forms": [{"form": "[La(C₂H₄NO₂)(H₂O)₇]²⁺", "spin": "singlet", "shape": "dodecahedral", "donors": {"carboxyl O of C₂H₄NO₂": 1, "H₂O": 7}, "free_energy_above_it_with_no_outer_waters_kJ_per_mol": {"ωB97M-V": -7.5, "PBE0-D3(BJ)": -11.1, "r²SCAN-D4": -5.0, "LC-ωPBE-D3(BJ)": -13.5}}, {"form": "[La(C₂H₄NO₂)(H₂O)₆]²⁺", "spin": "singlet", "shape": "dodecahedral", "donors": {"amine N of C₂H₄NO₂": 1, "carboxyl O of C₂H₄NO₂": 1, "H₂O": 6}, "free_energy_above_it_with_no_outer_waters_kJ_per_mol": {"ωB97M-V": -8.8, "PBE0-D3(BJ)": -10.4, "r²SCAN-D4": 1.8, "LC-ωPBE-D3(BJ)": -19.4}}], "B3LYP-D4_harmonic_wavenumbers_cm⁻¹": "18 42 50 61 65 67 76 80 81 84 90 94 98 102 103 109 112 120 123 138 152 152 189 192 197 208 214 221 224 237 243 248 250 256 257 274 277 282 288 291 325 352 356 376 380 380 384 396 465 503 546 572 604 644 696 798 900 917 1006 1042 1086 1165 1297 1366 1414 1462 1551 1560 1562 1566 1568 1571 1584 1588 1595 1632 2724 3015 3114 3342 3493 3567 3643 3686 3755 3760 3760 3761 3812 3815 3818 3819 3835 3839 3840 3840", "B3LYP-D4_atoms_Å": "La 0.000 0.000 0.000; N 0.431 2.002 -3.857; C 1.130 0.803 -4.326; C 1.551 -0.111 -3.178; O 1.658 0.403 -2.018; O 1.761 -1.324 -3.427; H 1.082 2.642 -3.398; H 0.042 2.509 -4.654; H 0.461 0.232 -4.986; H 2.042 1.028 -4.912; O -2.364 -1.178 -0.249; O 1.008 2.464 -0.271; O 0.770 0.836 2.410; O -0.245 -1.908 1.823; O -1.271 1.026 -2.021; O -1.857 1.545 1.103; O 2.629 -0.523 0.393; O 0.492 -2.300 -1.200; H -2.431 -2.087 0.083; H -2.713 -1.210 -1.154; H 1.526 2.262 -1.073; H 1.661 2.720 0.399; H 1.734 0.900 2.500; H 0.430 1.701 2.690; H 0.124 -2.772 1.581; H 0.206 -1.660 2.647; H -2.015 1.619 -1.840; H -0.692 1.484 -2.726; H -1.724 2.502 1.022; H -2.757 1.384 0.779; H 2.854 -1.447 0.584; H 2.812 -0.403 -0.559; H -0.292 -2.790 -1.492; H 1.009 -2.108 -2.024", "forms_compared_with_outer_waters": {"about": "Each is from its own search, and as DFT left it. Their free energies are by ωB97M-V and the learned potential's vibrations, and are unsure by about 10 kJ/mol. ", "forms": [{"form": "[La(C₂H₄NO₂)(H₂O)₈]²⁺", "spin": "singlet", "shape": "tricapped trigonal prismatic", "donors": {"carboxyl O of C₂H₄NO₂": 1, "H₂O": 8}, "free_energy_kJ_per_mol": 0}, {"form": "[La(C₂H₄NO₂)(H₂O)₇]²⁺", "spin": "singlet", "shape": "dodecahedral", "donors": {"carboxyl O of C₂H₄NO₂": 1, "H₂O": 7}, "free_energy_kJ_per_mol": 4}]}, "its_clusters_with_outer_waters": [{"hydrogen_bonds_given_to_the_outer_waters": 14, "hydrogen_bonds_taken_from_them": 6, "ωB97M-V_charge_on_them_e": 0.42, "B3LYP-D4_bonds_to_the_centre_Å": {"carboxyl O of C₂H₄NO₂": [2.526], "H₂O": [2.635, 2.663, 2.695, 2.696, 2.7, 2.721, 2.722, 2.723]}, "ωB97M-V_chemical_potential_less_that_with_no_outer_waters_kJ_per_mol": -10.4}], "the_first_cluster's_B3LYP-D4_atoms_Å": "La 0.000 0.000 0.000; N 1.215 2.216 -3.537; C 1.754 0.974 -4.087; C 1.882 -0.108 -3.023; O 1.745 0.217 -1.814; O 2.128 -1.289 -3.408; H 1.893 2.645 -2.902; H 1.038 2.885 -4.288; H 1.080 0.596 -4.872; H 2.751 1.088 -4.554; O -2.376 -1.270 0.064; O 1.148 2.408 0.414; O -0.044 0.154 2.691; O 0.144 -2.325 1.407; O -0.884 1.407 -2.045; O -2.040 1.626 0.775; O 2.492 -0.287 1.060; O 0.156 -2.157 -1.554; H -2.596 -1.585 0.978; H -3.081 -0.624 -0.171; H 1.920 2.561 -0.190; H 1.543 2.361 1.313; H 0.632 0.779 3.021; H -0.902 0.417 3.087; H 1.027 -2.710 1.217; H 0.223 -1.909 2.282; H -1.464 2.193 -1.921; H -0.117 1.752 -2.620; H -1.782 2.574 0.732; H -2.790 1.504 0.151; H 2.645 -1.253 1.158; H 3.218 0.007 0.461; H -0.684 -2.455 -1.966; H 0.811 -2.062 -2.275; O 2.233 1.696 2.875; H 2.940 1.986 3.470; H 2.574 0.915 2.377; O 2.757 -3.031 0.765; H 3.360 -3.605 1.260; H 3.182 -2.872 -0.115; O -4.028 0.722 -0.902; H -3.781 0.498 -1.836; H -4.995 0.747 -0.863; O -2.450 -2.633 -2.274; H -2.576 -2.324 -1.343; H -2.928 -3.471 -2.356; O -0.927 4.127 0.476; H -0.846 4.812 1.156; H -0.064 3.638 0.456; O -3.010 -1.937 2.629; H -2.271 -2.413 3.038; H -2.943 -1.017 2.977; O 3.346 2.737 -1.178; H 3.822 1.882 -1.071; H 3.958 3.411 -0.848; O 3.894 -2.255 -1.607; H 4.527 -2.833 -2.059; H 3.217 -2.003 -2.291; O 4.586 0.262 -0.678; H 5.463 0.255 -0.265; H 4.472 -0.631 -1.084; O -2.680 0.727 3.236; H -2.599 1.180 2.358; H -3.119 1.345 3.837; O -2.374 3.747 -1.818; H -2.116 4.332 -2.546; H -1.876 4.076 -1.036; O -2.900 -0.027 -3.273; H -2.774 -0.977 -3.066; H -2.082 0.414 -2.942"}, {"species": "[La(C₂H₄NO₂)(OH)(H₂O)₇]⁺", "spin": "singlet", "coordination_number": 9, "shape": "tricapped trigonal prismatic", "bonds_to_the_centre": [{"donor": "carboxyl O of C₂H₄NO₂", "B3LYP-D4_lengths_Å": [2.554], "ωB97M-V_bond_orders": [0.32]}, {"donor": "OH", "B3LYP-D4_lengths_Å": [2.539], "ωB97M-V_bond_orders": [0.35]}, {"donor": "H₂O", "B3LYP-D4_lengths_Å": [2.607, 2.657, 2.662, 2.674, 2.674, 2.78, 2.815], "ωB97M-V_bond_orders": [0.28, 0.25, 0.24, 0.23, 0.23, 0.19, 0.18]}], "ωB97M-V_charges_e": {"La": 1.67, "C₂H₄NO₂": -0.58, "OH": -0.59, "H₂O, on average": 0.07}, "most_positive_proton": {"on": "O", "ωB97M-V_charge_e": 0.425, "B3LYP-D4_bond_length_Å": 0.97}, "ωB97M-V_levels_eV": {"highest filled": -9.794, "lowest empty": 0.402}, "ωB97M-V_dipole_D": 11.61, "ωB97M-V_SMD_solvation_energy_kJ_per_mol": -409.4, "B3LYP-D4_zero_point_energy_kJ_per_mol": 649.6, "symmetry_number": 1, "searched": {"relaxations by the learned potential": 352, "constitutions ranked by DFT": 64, "forms that DFT began to relax": 18}, "other_forms": [{"form": "[La(C₂H₄NO₂)(OH)(H₂O)₆]⁺", "spin": "singlet", "shape": "dodecahedral", "donors": {"carboxyl O of C₂H₄NO₂": 1, "H₂O": 6, "OH": 1}, "free_energy_above_it_with_no_outer_waters_kJ_per_mol": {"ωB97M-V": -3.3, "PBE0-D3(BJ)": -3.9, "r²SCAN-D4": 1.8, "LC-ωPBE-D3(BJ)": -6.5}}, {"form": "[La(C₂H₄NO₂)(OH)(H₂O)₃]⁺", "spin": "singlet", "shape": "octahedral", "donors": {"amine N of C₂H₄NO₂": 1, "carboxyl O of C₂H₄NO₂": 1, "H₂O": 3, "OH": 1}, "free_energy_above_it_with_no_outer_waters_kJ_per_mol": {"ωB97M-V": -12.0, "PBE0-D3(BJ)": -14.0, "r²SCAN-D4": 7.0, "LC-ωPBE-D3(BJ)": -26.8}}], "B3LYP-D4_harmonic_wavenumbers_cm⁻¹": "12 32 43 50 64 72 74 80 85 86 90 94 102 107 112 125 131 136 143 149 152 161 191 205 210 216 229 230 250 273 275 277 285 290 298 311 322 330 338 343 348 365 382 388 436 454 505 506 574 603 630 682 769 881 898 913 925 995 1040 1084 1164 1294 1364 1415 1466 1559 1560 1568 1576 1583 1586 1590 1597 1627 2770 3014 3035 3110 3114 3341 3490 3565 3753 3755 3761 3812 3814 3816 3820 3820 3832 3835 3840", "B3LYP-D4_atoms_Å": "La 0.000 0.000 0.000; N -3.768 -0.943 1.937; C -4.119 -1.653 0.704; C -3.194 -1.290 -0.455; O -3.137 -2.068 -1.441; O -2.519 -0.218 -0.358; H -3.986 0.052 1.851; H -4.330 -1.297 2.712; H -4.039 -2.737 0.876; H -5.155 -1.459 0.367; O 1.807 0.220 1.770; O 1.672 2.258 0.181; O 2.114 -0.051 -1.637; O -1.246 1.959 1.327; O -0.602 1.615 -2.028; O -1.081 -1.181 2.057; O 1.652 -2.131 0.676; O -0.429 -1.837 -1.871; H 1.506 0.321 2.684; H 1.912 1.669 0.960; H 1.248 3.041 0.562; H 2.689 -0.824 -1.523; H 2.674 0.714 -1.428; H -1.090 2.853 0.985; H -2.202 1.817 1.239; H -1.547 1.824 -2.095; H -0.152 2.475 -2.023; H -2.093 -1.079 2.124; H -0.722 -1.021 2.941; H 1.910 -1.392 1.303; H 1.186 -2.784 1.220; H -1.412 -1.953 -1.909; H -0.161 -1.566 -2.763", "forms_compared_with_outer_waters": {"about": "Each is from its own search, and as DFT left it. Their free energies are by ωB97M-V and the learned potential's vibrations, and are unsure by about 10 kJ/mol. ", "forms": [{"form": "[La(C₂H₄NO₂)(OH)(H₂O)₆]⁺", "spin": "singlet", "shape": "square antiprismatic", "donors": {"carboxyl O of C₂H₄NO₂": 1, "OH": 1, "H₂O": 6}, "free_energy_kJ_per_mol": 0}, {"form": "[La(C₂H₄NO₂)(OH)(H₂O)₅]⁺", "spin": "singlet", "shape": "capped trigonal prismatic", "donors": {"carboxyl O of C₂H₄NO₂": 1, "H₂O": 5, "OH": 1}, "free_energy_kJ_per_mol": 8}]}, "its_clusters_with_outer_waters": [{"its_form_in_this_cluster": {"form": "[La(C₂H₄NO₂)(OH)(H₂O)₆]⁺", "spin": "singlet", "shape": "square antiprismatic", "donors": {"carboxyl O of C₂H₄NO₂": 1, "OH": 1, "H₂O": 6}}, "hydrogen_bonds_given_to_the_outer_waters": 9, "hydrogen_bonds_taken_from_them": 8, "ωB97M-V_charge_on_them_e": 0.02, "B3LYP-D4_bonds_to_the_centre_Å": {"carboxyl O of C₂H₄NO₂": [2.651], "OH": [2.479], "H₂O": [2.571, 2.645, 2.658, 2.671, 2.71, 2.715]}, "ωB97M-V_chemical_potential_less_that_with_no_outer_waters_kJ_per_mol": -19.3}], "the_first_cluster's_B3LYP-D4_atoms_Å": "La 0.000 0.000 0.000; N -4.001 -1.289 1.518; C -4.071 -2.082 0.288; C -3.033 -1.662 -0.751; O -2.729 -2.484 -1.650; O -2.520 -0.500 -0.656; H -4.417 -0.366 1.381; H -4.549 -1.744 2.250; H -3.889 -3.139 0.531; H -5.059 -2.036 -0.209; O 1.599 0.792 1.721; O 2.388 3.239 0.768; O 2.235 0.146 -1.431; O -1.153 2.144 1.032; O -0.851 1.408 -2.104; O -1.325 -1.002 1.962; O 1.289 -2.273 0.720; O -0.093 -1.859 -1.976; H 1.181 1.270 2.456; H 2.093 2.343 1.082; H 1.558 3.714 0.538; H 2.878 -0.533 -1.105; H 2.742 0.995 -1.456; H -0.792 2.989 0.664; H -2.112 2.127 0.786; H -1.808 1.255 -2.145; H -0.708 2.373 -2.276; H -2.328 -1.082 1.888; H -1.107 -0.864 2.911; H 1.438 -2.198 1.698; H 0.814 -3.105 0.574; H -1.050 -2.114 -2.026; H 0.116 -1.444 -2.830; O 3.507 2.560 -1.533; H 4.473 2.587 -1.465; H 3.149 2.897 -0.660; O -0.151 3.968 -2.659; H -0.680 4.501 -3.271; H 0.677 3.704 -3.152; O 3.864 -1.679 -0.204; H 3.034 -2.073 0.142; H 4.102 -1.002 0.472; O 0.997 0.309 -3.893; H 1.582 0.130 -3.122; H 0.200 0.675 -3.452; O -0.016 4.397 0.007; H -0.300 5.284 0.274; H -0.070 4.369 -0.981; O -0.321 2.120 3.637; H -0.743 2.194 2.746; H -0.514 2.949 4.097; O -0.471 -0.492 4.568; H -0.416 0.468 4.359; H 0.398 -0.856 4.283; O 4.193 0.342 1.683; H 3.219 0.599 1.724; H 4.682 1.149 1.465; O 2.055 2.995 -3.840; H 1.738 2.082 -4.015; H 2.641 2.895 -3.054; O 1.771 -1.435 3.231; H 1.757 -0.590 2.695; H 2.702 -1.517 3.537; O -3.721 1.746 0.224; H -3.982 2.281 -0.540; H -3.382 0.894 -0.154; O 4.523 -1.381 3.772; H 4.544 -0.683 3.072; H 4.751 -0.922 4.595"}], "run_times": ["a search by a learned potential (OrbMol-v2, with a cheap continuum), with single points and forces by B3LYP-D4 in C-PCM water in PySCF, 3 runs (36 to 37 atoms): 1,342 to 1,880 s each on 8 vCPUs (AMD EPYC, Intel Xeon).", "relaxation of the likeliest forms by B3LYP-D4 in C-PCM water, in PySCF, 6 runs (31 to 36 atoms): 931 to 3,604 s each on 16 vCPUs (AMD EPYC, Intel Xeon).", "a search by a learned potential (OrbMol-v2, with a cheap continuum and a closed-shell stand-in for the centre), with single points and forces by B3LYP-D4 in C-PCM water in PySCF, 3 runs (33 to 37 atoms): 2,043 to 2,770 s each on 8 vCPUs (AMD EPYC, Intel Xeon).", "a search by a learned potential (OrbMol-v2, with a cheap continuum), with single points by B3LYP-D4 in C-PCM water in PySCF (3 atoms): 18 s on 8 vCPUs (AMD EPYC).", "relaxation of the likeliest forms by B3LYP-D4 in C-PCM water, in PySCF (3 atoms): 17 s on 4 vCPUs (AMD EPYC).", "vibrations by B3LYP-D4 in C-PCM water, in PySCF (3 atoms): 5 s on 4 vCPUs (AMD EPYC).", "def2-TZVPD single points in PySCF, in four functionals in SMD water, and in ωB97M-V also in C-PCM and a vacuum, 8 runs (3 to 28 atoms): 11 to 1,544 s each on 4 vCPUs (AMD EPYC).", "def2-TZVPD single points in PySCF, in four functionals in SMD water, and in ωB97M-V also in C-PCM and a vacuum, 9 runs (30 to 34 atoms): 743 to 1,270 s each on 8 vCPUs (AMD EPYC, Intel Xeon).", "vibrations by B3LYP-D4 in C-PCM water, in PySCF, 2 runs (33 to 34 atoms): 1,012 to 1,733 s each on 32 vCPUs (AMD EPYC).", "vibrations by B3LYP-D4 in C-PCM water, in PySCF, 4 runs (21 to 31 atoms): 376 to 2,195 s each on 16 vCPUs (AMD EPYC, Intel Xeon).", "a search of outer waters by a learned potential (OrbMol-v2, with a cheap continuum), 4 runs (66 to 70 atoms): 1,572 to 1,774 s each on 32 vCPUs (AMD EPYC).", "relaxation with outer waters by B3LYP-D4 in C-PCM water, in PySCF, 8 runs (66 to 70 atoms): 715 to 1,501 s each on 32 vCPUs (AMD EPYC, Intel Xeon).", "a search of outer waters by a learned potential (OrbMol-v2, with a cheap continuum), with a closed-shell stand-in for the centre, 4 runs (66 to 70 atoms): 1,507 to 1,976 s each on 32 vCPUs (AMD EPYC, Intel Xeon).", "def2-TZVPD single points in PySCF, in three functionals in SMD water, 4 runs (66 to 70 atoms): 1,155 to 2,325 s each on 32 vCPUs (AMD EPYC, Intel Xeon).", "vibrations with outer waters by B3LYP-D4 in C-PCM water, in PySCF, 9 runs (69 to 70 atoms): 2,909 to 7,985 s each on 32 vCPUs (AMD EPYC, Intel Xeon).", "relaxation of the likeliest forms by B3LYP-D4 in C-PCM water, in PySCF (21 atoms): 192 s on 8 vCPUs (Intel Xeon)."]}